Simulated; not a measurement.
{"formula": "Sc4NS", "space_group": "C2/m", "property": "orbital make-up of the electronic states", "method": {"name": "r²SCAN, with Löwdin's projections of the states", "program": "our DFT code", "known_error": "In our tests on 61 crystals, our DFT code and VASP agreed within 0.05 eV on a centre and 1 point on a share nine times in ten, but another choice of orbitals often changes a share by 10 to 60% of itself, and typically moves a centre by 0.1 eV, or by 0.3 for an early metal's d and 0.7 for a metal's p."}, "notes": ["Our DFT code projects the states on free atoms' orbitals, made orthogonal by Löwdin's method, and our own script averages over energy, so counts and shares are approximate.", "A shell's centre is the mean energy of the middle 80% of its filled states, over all its element's atoms, and its marks are the means around their 10% and 90% points. Its count includes its share of the bonds, so a formally empty shell has one too.", "What a shell has below the lowest energy that is counted, as in the 2s bands of N, O and F, is left out, so its count can be short.", "Energies are from the Fermi level, and states are counted down to −12 eV. A shell may have gaps between its marks, so its centre is a mean and needn't be a level. Weight in a distant band can pull a mark far out, and the centre too.", "Densities of states are of both spins, and are converged to about 5%, except beside narrow peaks and in dips. Those at the Fermi level are averaged over about 0.1 eV, so beside a steep edge they take in its tail.", "The rest of the states lies in shells that aren't named, such as most elements' outer s, or in no orbital, as between the atoms. Most metals' empty p shells aren't projected on, so their neighbours' counts and shares take in part of that weight.", "The d shell of Sc is wide enough to take in part of the neighbours' states, so its weight in the filled states and at the Fermi level can be too high."], "caution": "The crystal's structure or ground state is in some doubt; see the notes after the results.", "structure": {"cell": {"a": 11.021, "b": 3.383, "c": 6.027, "beta": 100.27}, "sites": [["Sc", "4i", 0.125, 0, 0.3353], ["Sc", "4i", 0.384, 0, 0.1019], ["N", "2a", 0, 0, 0], ["S", "2d", 0, 0.5, 0.5]], "relaxed_in": "r²SCAN", "starting_structure": "a calculated one from the Alexandria database"}, "values": {"filled_shells": {"Sc 3d": {"electrons_per_atom": 1.8, "centre_eV": -1.96, "lower_mark_eV": -5.4, "upper_mark_eV": -0.3}, "N 2p": {"electrons_per_atom": 4.2, "centre_eV": -4.31, "lower_mark_eV": -5.2, "upper_mark_eV": -3.7}, "S 3p": {"electrons_per_atom": 4.6, "centre_eV": -5.62, "lower_mark_eV": -6.5, "upper_mark_eV": -4.1}}, "states_at_the_fermi_level_per_eV_per_atom": 0.35, "mean_states_per_eV_per_atom_in_ranges_from_the_fermi_level": {"−1.5 to 0 eV": 0.61, "−0.3 to 0 eV": 0.32, "0 to 0.3 eV": 0.49, "0 to 1.5 eV": 0.77}, "shares_at_the_fermi_level_percent": {"Sc 3d": 91, "S 3p": 1, "N 2p": 1, "the rest": 7}, "states_at_the_fermi_level_per_eV_per_atom_of_its_element": {"Sc 3d": 0.48, "N 2p": 0.017, "S 3p": 0.023}}, "ground_state": {"method": "r²SCAN", "program": "our DFT code", "energy_above_hull_meV_per_atom": 85, "magnetic_order": "antiferromagnetic"}, "notes_on_the_results": {"notes": ["Within 1.5 eV of the Fermi level the density of states, per eV and atom and averaged over about 0.1 eV, is highest (1.05) at the upper end of that range. Within 1.5 eV of the Fermi level it is lowest (0.32) at −0.10 eV.", "The remaining notes are on the crystal's structure and ground state.", "Only some starts reach its moments, and DFT often gives such a metal moments that the real one lacks, so this one's may not be real."]}, "run_times": {"this_property": ["Our DFT code, r²SCAN single point with density of states, 2 runs (6 atoms, 726 k-points, 4,400-point k-mesh for the density of states, spin-polarised): 2.0 to 2.3 min each on 16 vCPUs (AMD EPYC)."]}}